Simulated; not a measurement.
{"formula": "YCuS2", "space_group": "P2/m", "property": "effective masses", "method": {"name": "r²SCAN without spin–orbit coupling or phonons, as the bare bands' conductivity masses, averaged over each edge's carriers at 300 K", "program": "The DFT code and BoltzTraP2 26.3.1", "known_error": "In our tests against HSE06 with spin–orbit coupling, r²SCAN's mean masses were 8% off for the electrons of 12 semiconductors and 13% off for the holes of nine, which were mostly too light."}, "notes": ["A carrier's mass is the harmonic mean over directions.", "The distance to the next band is the least at one k-point, among the states within 0.1 eV of the edge.", "Coordinates of k are in the reciprocal axes of the conventional cell.", "The remaining notes are on the crystal's structure and ground state.", "r²SCAN puts Cu's and Ag's filled d levels too high, so such a compound's gap is typically 0.6 to 1.1 eV too narrow, and can close."], "caution": "The crystal's structure or ground state is in some doubt; see the notes after the results.", "values": {"electron_mass_mₑ": 0.51, "electron_masses_by_direction_mₑ": {"at 13° from [10−1]": 0.4, "at 7° from [101]": 0.49, "along b": 0.72}, "electron_density_of_states_mass_mₑ": 0.5, "effective_density_of_conduction_states_at_300_K_per_cm3": 8.8e+18, "conduction_bottom_at": "zone-boundary point k = (0.5, 0.5, −0.5)", "distance_to_the_next_conduction_band_eV": 0.5, "hole_mass_mₑ": 1.0, "hole_masses_by_direction_mₑ": {"at 14° from [10−1]": 0.96, "at 19° from [101]": 1.0, "along b": 1.1}, "hole_density_of_states_mass_mₑ": 1.2, "effective_density_of_valence_states_at_300_K_per_cm3": 3.2e+19, "valence_top_at": "Γ", "distance_to_the_next_valence_band_eV": 0.0}, "structure": {"cell": {"a": 6.16, "b": 3.905, "c": 6.794, "beta": 90.45}, "sites": [["Y", "1a", 0, 0, 0], ["Y", "1f", 0, 0.5, 0.5], ["Cu", "2m", 0.3752, 0, 0.327], ["S", "2m", 0.2502, 0, 0.6645], ["S", "2n", 0.2521, 0.5, 0.1719]], "relaxed_in": "r²SCAN", "starting_structure": "a calculated one from the Alexandria database"}, "ground_state": {"method": "r²SCAN", "program": "dft", "energy_above_hull_meV_per_atom": 7, "magnetic_order": "none"}, "notes_on_the_results": {"notes": ["The remaining notes are on the crystal's structure and ground state.", "The crystal lies 7 meV per atom above another structure of this formula, one from the Materials Project in space group Pnma."]}, "run_times": {"this_property": ["r²SCAN single point with band energies (8 atoms, 60 k-points, bands at 95 k-points): 12 s on 4 vCPUs (AMD EPYC).", "r²SCAN single point with band energies, 4 runs (8 atoms, 60 k-points): from 7 s (bands at 260 k-points) to 9 s (bands at 320 k-points) on 16 vCPUs (AMD EPYC), summing to 32 s.", "BoltzTraP2, band interpolation and Boltzmann transport (8 atoms, 4 bands, 599 irreducible k-points): 6 s on 4 vCPUs (AMD EPYC).", "Together these used 9.7 vCPU-minutes."]}}